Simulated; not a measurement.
{"formula": "Cu2C2N3H2Cl2", "space_group": "Imma", "property": "plasma frequency and Fermi velocity", "method": {"name": "r²SCAN", "program": "The DFT code and BoltzTraP2 26.3.1", "known_error": "In our tests on 28 metals, its plasma frequencies missed the measured ones by 13% in the median and were mostly too high, most of all in the magnets Fe and FeSn, at 1.7 and 2.6 times the measured."}, "notes": ["BoltzTraP2 interpolated the bands from 308 irreducible k-points. The sums over the Fermi surface are at 300 K, without spin–orbit coupling. The plasma frequency is Drude's, unscreened. All electrons are taken to have one mean free path λ, which isn't calculated. Correlations that make electrons heavier are left out.", "These are the figures of the magnetic order that is given, and can change much with that order.", "The remaining notes are on the crystal's structure and ground state.", "r²SCAN binds monovalent Cu in halides too weakly against divalent Cu and the metal, by 0.3 to 0.5 eV for each Cu atom in our tests against measurement. So it makes the real CuCl, CuBr and CuI unstable, and halides with less Cu too stable.", "Without a U, r²SCAN can turn an insulating salt or complex with moments into a metal.", "r²SCAN can give a metal moments that are too large, or that the real one lacks, and can choose the wrong order."], "caution": "Some of these results are doubtful; see the notes after them.", "values": {"plasma_frequency_eV": 0.18, "rms_fermi_velocity_1e5_m_per_s": 0.79, "resistivity_times_mean_free_path_1e-16_ohm_m2": null, "lowest_plasma_frequency_eV": 0.11, "highest_plasma_frequency_eV": 0.24, "resistivity_times_mean_free_path_along_best_axis_1e-16_ohm_m2": 739, "resistivity_times_mean_free_path_along_worst_axis_1e-16_ohm_m2": null, "spin_polarisation_of_current_percent": -100}, "structure": {"cell": {"a": 6.732, "b": 7.097, "c": 12.119}, "sites": [["Cu", "4c", 0.25, 0.25, 0.25], ["Cu", "4e", 0, 0.25, 0.7174], ["C", "8i", 0.1574, 0.25, 0.4898], ["N", "4e", 0, 0.25, 0.5586], ["N", "8i", 0.1011, 0.25, 0.3854], ["H", "8i", 0.19, 0.25, 0.9839], ["Cl", "8h", 0, 0.0035, 0.1738]], "relaxed_in": "r²SCAN", "starting_structure": "a measured one from the Crystallography Open Database"}, "ground_state": {"method": "r²SCAN", "program": "dft", "energy_above_hull_meV_per_atom": 150, "magnetic_order": "ferromagnetic", "kind_of_order_is_decided_in_this_method": false}, "notes_on_the_results": {"notes": ["The plasma frequency is 0.24 eV along b, 0.15 along a and 0.11 along c, with a root mean square of 0.18.", "The resistivity times λ is 739 × 10⁻¹⁶ Ω m² along b, 1800 along a and 2900 along c, with a harmonic mean of 1300. A product of over 999 isn't given as a value, since it is only rough, and the k-mesh's noise can make it far too low.", "The mean plasma frequency is 0.00 eV for the majority spin and 0.18 eV for the minority spin, which add in squares. In these sums the two spins have 0.00 and 0.03 states per eV and atom. With one relaxation time, the current's spin polarisation is 100%, in favour of the minority spin.", "A plasma frequency under 0.2 eV may be mostly the k-mesh's noise.", "In this method it has few carriers, whose number rests on a slight overlap of the bands, so these figures are only rough.", "The remaining notes are on the crystal's structure and ground state.", "The magnetic order is undecided, since the lowest states are too close to rank with confidence."]}, "run_times": {"this_property": ["r²SCAN single point with band energies, 5 runs (22 atoms, 300 k-points, spin-polarised): from 37 s (bands at 48 k-points) to 61 s (bands at 129 k-points) on 16 vCPUs (AMD EPYC), summing to 4.2 min.", "BoltzTraP2, band interpolation and Boltzmann transport, 3 runs (22 atoms, 9 bands): from 5 s (48 irreducible k-points) to 6 s (308 irreducible k-points) on 4 vCPUs (AMD EPYC), summing to 16 s.", "Together these used 69 vCPU-minutes."]}}